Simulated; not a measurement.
{"step": "SiCl* → Cl* + Si*", "face": "tetragonal WSi₂(112)", "about": "Part of a network of reactions for the thermal atomic layer deposition of WSi2 on itself. The slab was cut from the crystal at rev-vdW-DF2's lattice (a = 3.226, c = 7.858 Å), and is 8.4 Å thick, with its lowest 57% of atoms held and Si outermost. In rev-vdW-DF2 it had the lowest surface energy of 19 endings of 9 low-index faces that aren't polar, each in its smallest cell, at chemical potentials midway between those of the film's equilibria with its two neighbouring solids. In rev-vdW-DF2's tests of this slab with Cl, CO and an adatom, a finer k-mesh than the energies' moved an energy of adsorption by up to 0.005 eV (0.3%), a wider cell (where the site was the same) by 0.04 eV (2.4%), and more held layers by 0.09 eV (5.5%), where the percentages are of those energies' mean size. Its outer atoms shift off their symmetric places, in patterns that lie within 0.02 eV a cell of one another. The film is taken to be this form of the crystal, though it may grow in another, or be amorphous.", "method": "Plane-wave PAW DFT in our DFT code. rev-vdW-DF2 made the structures and vibrations, from starts that learned potentials proposed, and r²SCAN+rVV10, optB88-vdW and RPBE are single points on those structures. optB88-vdW is close kin to rev-vdW-DF2, so their agreement shows little, and RPBE has no dispersion, so it binds large fragments too weakly. A star marks what is adsorbed. Each fragment is alone in its cell on a clean face, where a film that grows is crowded and rough. Energies are electronic, with no zero-point energy unless they say so. The slab is W24Si60, with its lowest 48 atoms held, in a cell of 1.24 nm² by 25 Å, with a dipole correction. Its k-mesh is 2×2 shifted for structures and 3×3 for energies, which are extrapolated from a Gaussian smearing of 0.2 eV. Each energy had a search for lower electronic states. rev-vdW-DF2's also tested for a magnet, and the other methods have spin only where it found one. Wavenumbers are with the slab held still, so by the reduced mass the stretch of a bond to one of its atoms is too low, by up to about half where that atom is much the lighter. Reactants and products are each at their lowest found, and apart, from runs that aren't among those timed here. Atoms count as bonded within 1.22 times the sum of their covalent radii plus 0.1 Å, and hollows of different stacking aren't told apart.", "search": "The learned potential PET-MAD began 18 scans and 40 guesses with the bonds half made, and refined the lowest, which it also tried at 24 other places. Another learned potential climbed from 32 copies of the lowest tops. DFT tried 3 of the lowest paths, and a lower one may exist. Moves between sites and conformers are taken to be faster than the step. One calculator jumped between all these structures, which is the likely cause of any warning on its trajectory's energy.", "known_errors": ["Against 15 barriers of small molecules on Ru, Rh, Ir and NiAl, derived from measurements (three are those of functionals that match molecular beams, one of them RPBE), the mean absolute error was 0.41 eV (46% of the mean size) in rev-vdW-DF2, 0.50 (55%) in r²SCAN+rVV10, 0.35 (39%) in optB88-vdW and 0.16 (18%) in RPBE. On average rev-vdW-DF2 put the 7 from the gas 0.56 eV (77%) too low, the 5 splittings on the surface 0.29 eV (31%) too low and the 3 recombinations 0.28 eV (22%) too high. In rev-vdW-DF2, 29 differences between them of over 0.2 eV (0.87 on average) were 58% off, and 86% had the right sign. So rev-vdW-DF2 missed our pass mark (0.2 eV and 25%, with differences under 50% off and 85% right in sign). RPBE met it. Trends between faces are barely tested. No measured case had a halogen, a precursor or a large ligand, or was on Mo or a silicide.", "A random 162 steps were searched again on PET-MAD alone, about three times as hard and from another seed. In rev-vdW-DF2 its top was over 0.1 eV lower (about 14% of a typical barrier) in 24, and that much higher in 11. Only 10 of the lower ones were converged saddles that lead to the products, and those were at most 0.5 eV lower.", "As a test of the program alone, VASP made r²SCAN+rVV10 single points on the same structures for 1099 steps of smaller fragments without spin. Its barriers differed from our DFT code's by a mean 0.004 eV (0.6% of their mean size), and by at most 0.03."], "outcome": "The top is a saddle that was converged on DFT's forces, with a negative curvature along its mode. DFT relaxations from its two sides gave the structures before and after it. Those could stop at 0.05 eV/Å, so either may be a shelf and no true minimum.", "top_above_the_reactants_eV": {"rev-vdW-DF2": 0.32, "r²SCAN+rVV10": 0.39, "optB88-vdW": 0.35, "RPBE": 0.38, "range": "0.07 eV, 19% of their mean size (0.07 eV without RPBE)"}, "reaction_energy_eV": {"rev-vdW-DF2": -0.58, "r²SCAN+rVV10": -0.56, "optB88-vdW": -0.51, "RPBE": -0.59, "range": "0.08 eV, 14% of their mean size (0.07 eV without RPBE)", "signs": "agree"}, "rates": {"about": "By transition-state theory, at kT/h over the highest in free energy of the top and the two sides, with no tunnelling, diffusion or count of equivalent paths. Where two fragments meet, a constant is per site, and is to be multiplied by both coverages. The adsorbate's atoms vibrate harmonically on a rigid slab, with imaginary modes and those under 50 cm⁻¹ raised to that, which understates the entropy of what is loosely bound.", "°C": [200, 300, 400], "forward": {"rev-vdW-DF2_zero_point_change_to_the_top_eV": -0.02, "rev-vdW-DF2_prefactor_over_the_top_at_300_°C_per_s": "2.9e+12", "log10_rate_constant_per_s": {"rev-vdW-DF2": [9.2, 9.8, 10.2], "r²SCAN+rVV10": [8.5, 9.2, 9.7], "optB88-vdW": [9.0, 9.6, 10.0], "RPBE": [8.6, 9.3, 9.8], "range": [0.7, 0.6, 0.5], "range_without_RPBE": [0.7, 0.6, 0.5]}}, "backward": {"rev-vdW-DF2_zero_point_change_to_the_top_eV": 0.0, "rev-vdW-DF2_prefactor_over_the_top_at_300_°C_per_s": "1.8e+12", "log10_rate_constant_per_s": {"rev-vdW-DF2": [2.6, 4.3, 5.5], "r²SCAN+rVV10": [2.1, 3.9, 5.1], "optB88-vdW": [3.1, 4.7, 5.8], "RPBE": [1.8, 3.6, 4.9], "range": [1.3, 1.1, 0.9], "range_without_RPBE": [1.0, 0.8, 0.7]}}}, "in_rev-vdW-DF2": {"apart": {"SiCl*": "Si to 2 Si and 1 W", "Cl*": "Cl to 1 Si", "Si*": "Si to 4 Si and 1 W"}, "along_the_path": {"before": {"eV_against_the_top_on_the_structures_mesh": -0.33, "parting_Si1–Cl2_Å": 2.08, "bonded": "Si to 2 Si and 1 W"}, "top": {"eV_against_the_top_on_the_structures_mesh": 0.0, "parting_Si1–Cl2_Å": 2.27, "bonded": "Si to 2 Si and 1 W"}, "after": {"eV_against_the_top_on_the_structures_mesh": -0.87, "parting_Si1–Cl2_Å": 3.44, "bonded": "Si to 2 Si and 1 W; Cl to 1 Si"}}, "at_the_top": {"bonds_to_the_slab_Å": {"Si1–Si(s)": [2.31, 2.37], "Si1–W(s)": [2.54]}, "own_bonds_Å": {"Si1–Cl2": 2.27}, "bader_charge_e": -0.24, "bader_charges_e": {"Si1": 0.42, "Cl2": -0.66}, "work_function_eV": {"clean": 4.63, "with_it": 4.75}, "d_band_centre_of_the_bonded_atoms_when_clean_eV": -0.31, "largest_move_of_a_slab_atom_Å": 0.57, "wavenumbers_cm-1": "100i 56 167 202 299 377", "structure_Å": "Si1 0.00 0.00 1.11; Cl2 -1.43 -1.18 2.41; W(s) 0.11 -1.01 -1.21; Si(s) -0.87 1.53 -0.39; Si(s) 2.13 0.40 0.14"}}, "run_times": ["a search for a fragment's poses with the learned potential PET-MAD (86 atoms): 161 s on 16 vCPUs (AMD EPYC).", "a search for a step's saddles with the learned potential PET-MAD (86 atoms): 889 s on 16 vCPUs (AMD EPYC).", "rev-vdW-DF2 search for a saddle and its ends in our DFT code, with the learned potential PET-MAD choosing the steps (86 atoms): 811 s on 16 vCPUs (AMD EPYC).", "rev-vdW-DF2 relaxation of a slab in our DFT code (84 atoms): 26 s on 16 vCPUs (AMD EPYC).", "rev-vdW-DF2 single point on a slab in our DFT code, with a search for lower electronic states, 3 runs (84 to 86 atoms): 16 to 313 s each on 16 vCPUs (AMD EPYC, Intel Xeon).", "r²SCAN+rVV10 single point on a slab in our DFT code, with a search for lower electronic states, 2 runs (84 to 86 atoms): 82 to 99 s each on 16 vCPUs (AMD EPYC).", "optB88-vdW single point on a slab in our DFT code, with a search for lower electronic states, 2 runs (84 to 86 atoms): 29 to 48 s each on 16 vCPUs (AMD EPYC).", "RPBE single point on a slab in our DFT code, with a search for lower electronic states, 2 runs (84 to 86 atoms): 19 to 36 s each on 16 vCPUs (AMD EPYC).", "searches for saddles and their ends with a learned potential, and not DFT (86 atoms): 29 s on one shared H100.", "rev-vdW-DF2 force constants of an adsorbate by finite differences in our DFT code (86 atoms): 122 s on 16 vCPUs (AMD EPYC)."]}